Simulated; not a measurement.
{"formula": "BaB2S4", "space_group": "R-3c", "property": "infrared spectrum", "method": {"name": "r²SCAN+rVV10, from the harmonic vibrations at Γ and the Born charges, with the response to a field in r²SCAN", "program": "dft", "known_error": "In our tests of r²SCAN on 200 measured infrared and Raman lines of 41 crystals, half of the frequencies were within 1.6% and nine in ten within 7%, soft ones worst, but no intensity was compared with a measurement."}, "notes": ["By symmetry, the optical modes are 10A1g + 21Eg, seen in Raman spectra alone; 10A2u + 20Eu, seen in infrared spectra alone; and 10A1u + 11A2g, seen in neither.", "Only a few kinds of bond are examined in naming a mode's motion, so it may also stretch others.", "The lines are at their harmonic, transverse frequencies. Stability away from Γ wasn't calculated. Intensities are areas, averaged over directions and for a mole of the formula as it's written. A relative one has the largest as 100, and is null where symmetry forbids the line. Brackets give the direction of the field that is absorbed. Only the main shares of the kinetic energy are given.", "The remaining notes are on the crystal's structure and ground state.", "The gap in r²SCAN+rVV10 is typically 20 to 30% too narrow, by our tests."], "caution": "Some of these results are doubtful; see the notes after them.", "structure": {"cell": {"a": 8.822, "c": 44.863}, "sites": [["Ba", "6a", 0, 0, 0.25], ["Ba", "12c", 0, 0, 0.1506], ["B", "36f", 0.0314, 0.2129, 0.4597], ["S", "36f", 0.0332, 0.2269, 0.5422], ["S", "36f", 0.0374, 0.2796, 0.7971]], "relaxed_in": "r²SCAN+rVV10", "starting_structure": "a calculated one from the Open Quantum Materials Database"}, "values": {"infrared_active_lines": 30, "strongest_line_cm-1": 863, "its_intensity_km_per_mol": 1438, "total_intensity_km_per_mol": 3112, "highest_polar_longitudinal_frequency_cm-1": 951, "lines": [{"frequency_cm-1": 18, "symmetry": "Eg", "relative_intensity": null, "raman_active": true, "kinetic_energy": "Ba 51%, S 44%"}, {"frequency_cm-1": 19, "symmetry": "Eu (⊥ c)", "relative_intensity": 0, "raman_active": false, "kinetic_energy": "S 52%, Ba 40%"}, {"frequency_cm-1": 47, "symmetry": "A2g", "relative_intensity": null, "raman_active": false, "kinetic_energy": "Ba 78%, S 21%"}, {"frequency_cm-1": 49, "symmetry": "A1u", "relative_intensity": null, "raman_active": false, "kinetic_energy": "S 53%, Ba 37%", "motion": "shifts B₃S₆ groups"}, {"frequency_cm-1": 52, "symmetry": "A1g", "relative_intensity": null, "raman_active": true, "kinetic_energy": "Ba 79%, S 20%"}, {"frequency_cm-1": 54, "symmetry": "Eu (⊥ c)", "relative_intensity": 0, "raman_active": false, "kinetic_energy": "Ba 76%, S 23%"}, {"frequency_cm-1": 56, "symmetry": "Eg", "relative_intensity": null, "raman_active": true, "kinetic_energy": "S 71%, Ba 24%"}, {"frequency_cm-1": 62, "symmetry": "Eg", "relative_intensity": null, "raman_active": true, "kinetic_energy": "S 72%, Ba 20%"}, {"frequency_cm-1": 63, "symmetry": "Eg", "relative_intensity": null, "raman_active": true, "kinetic_energy": "S 70%, Ba 22%"}, {"frequency_cm-1": 64, "symmetry": "Eu (⊥ c)", "relative_intensity": 0, "raman_active": false, "kinetic_energy": "S 97%", "motion": "bends B₃S₆ groups"}, {"frequency_cm-1": 66, "symmetry": "A2u (∥ c)", "relative_intensity": 1, "raman_active": false, "kinetic_energy": "S 58%, Ba 33%"}, {"frequency_cm-1": 71, "symmetry": "Eg", "relative_intensity": null, "raman_active": true, "kinetic_energy": "S 55%, Ba 40%"}, {"frequency_cm-1": 74, "symmetry": "A2g", "relative_intensity": null, "raman_active": false, "kinetic_energy": "S 86%"}, {"frequency_cm-1": 76, "symmetry": "Eu (⊥ c)", "relative_intensity": 0, "raman_active": false, "kinetic_energy": "S 93%", "motion": "bends B₃S₆ groups"}, {"frequency_cm-1": 78, "symmetry": "Eg", "relative_intensity": null, "raman_active": true, "kinetic_energy": "Ba 49%, S 46%"}, {"frequency_cm-1": 84, "symmetry": "A1g", "relative_intensity": null, "raman_active": true, "kinetic_energy": "S 86%", "motion": "shifts B₃S₆ groups"}, {"frequency_cm-1": 85, "symmetry": "Eu (⊥ c)", "relative_intensity": 6, "raman_active": false, "kinetic_energy": "Ba 49%, S 43%"}, {"frequency_cm-1": 85, "symmetry": "A2g", "relative_intensity": null, "raman_active": false, "kinetic_energy": "Ba 68%, S 30%"}, {"frequency_cm-1": 86, "symmetry": "Eg", "relative_intensity": null, "raman_active": true, "kinetic_energy": "Ba 72%, S 25%"}, {"frequency_cm-1": 86, "symmetry": "A1u", "relative_intensity": null, "raman_active": false, "kinetic_energy": "S 48%, Ba 46%"}, {"frequency_cm-1": 88, "symmetry": "Eu (⊥ c)", "relative_intensity": 5, "raman_active": false, "kinetic_energy": "Ba 54%, S 39%"}, {"frequency_cm-1": 101, "symmetry": "A2u (∥ c)", "relative_intensity": 0, "raman_active": false, "kinetic_energy": "Ba 71%, S 27%"}, {"frequency_cm-1": 111, "symmetry": "A2g", "relative_intensity": null, "raman_active": false, "kinetic_energy": "S 69%, Ba 25%"}, {"frequency_cm-1": 114, "symmetry": "A1g", "relative_intensity": null, "raman_active": true, "kinetic_energy": "S 73%, Ba 21%", "motion": "turns B₃S₆ groups"}, {"frequency_cm-1": 121, "symmetry": "A2u (∥ c)", "relative_intensity": 1, "raman_active": false, "kinetic_energy": "S 75%, Ba 20%"}, {"frequency_cm-1": 122, "symmetry": "Eu (⊥ c)", "relative_intensity": 0, "raman_active": false, "kinetic_energy": "S 93%", "motion": "turns B₃S₆ groups"}, {"frequency_cm-1": 127, "symmetry": "A1u", "relative_intensity": null, "raman_active": false, "kinetic_energy": "S 83%", "motion": "turns B₃S₆ groups"}, {"frequency_cm-1": 135, "symmetry": "Eg", "relative_intensity": null, "raman_active": true, "kinetic_energy": "S 92%"}, {"frequency_cm-1": 138, "symmetry": "Eu (⊥ c)", "relative_intensity": 0, "raman_active": false, "kinetic_energy": "S 79%, Ba 16%", "motion": "turns B₃S₆ groups"}, {"frequency_cm-1": 147, "symmetry": "Eg", "relative_intensity": null, "raman_active": true, "kinetic_energy": "S 84%"}, {"frequency_cm-1": 165, "symmetry": "A2u (∥ c)", "relative_intensity": 5, "raman_active": false, "kinetic_energy": "S 69%, Ba 27%"}, {"frequency_cm-1": 174, "symmetry": "A1g", "relative_intensity": null, "raman_active": true, "kinetic_energy": "S 94%"}, {"frequency_cm-1": 177, "symmetry": "A1u", "relative_intensity": null, "raman_active": false, "kinetic_energy": "S 88%"}, {"frequency_cm-1": 187, "symmetry": "A2g", "relative_intensity": null, "raman_active": false, "kinetic_energy": "S 68%, Ba 27%"}, {"frequency_cm-1": 225, "symmetry": "Eu (⊥ c)", "relative_intensity": 0, "raman_active": false, "kinetic_energy": "S 96%", "motion": "bends B₃S₆ groups"}, {"frequency_cm-1": 225, "symmetry": "Eg", "relative_intensity": null, "raman_active": true, "kinetic_energy": "S 97%", "motion": "bends B₃S₆ groups"}, {"frequency_cm-1": 227, "symmetry": "Eg", "relative_intensity": null, "raman_active": true, "kinetic_energy": "S 95%", "motion": "bends B₃S₆ groups"}, {"frequency_cm-1": 227, "symmetry": "Eu (⊥ c)", "relative_intensity": 11, "raman_active": false, "kinetic_energy": "S 94%", "motion": "bends B₃S₆ groups"}, {"frequency_cm-1": 254, "symmetry": "Eu (⊥ c)", "relative_intensity": 0, "raman_active": false, "kinetic_energy": "S 86%", "motion": "bends B₃S₆ groups"}, {"frequency_cm-1": 255, "symmetry": "Eu (⊥ c)", "relative_intensity": 0, "raman_active": false, "kinetic_energy": "S 86%", "motion": "bends B₃S₆ groups"}, {"frequency_cm-1": 255, "symmetry": "Eg", "relative_intensity": null, "raman_active": true, "kinetic_energy": "S 86%", "motion": "bends B₃S₆ groups"}, {"frequency_cm-1": 256, "symmetry": "Eg", "relative_intensity": null, "raman_active": true, "kinetic_energy": "S 86%", "motion": "bends B₃S₆ groups"}, {"frequency_cm-1": 289, "symmetry": "A2g", "relative_intensity": null, "raman_active": false, "kinetic_energy": "S 87%", "motion": "bends B₃S₆ groups"}, {"frequency_cm-1": 290, "symmetry": "A2u (∥ c)", "relative_intensity": 0, "raman_active": false, "kinetic_energy": "S 88%", "motion": "bends B₃S₆ groups"}, {"frequency_cm-1": 290, "symmetry": "A1g", "relative_intensity": null, "raman_active": true, "kinetic_energy": "S 88%", "motion": "bends B₃S₆ groups"}, {"frequency_cm-1": 292, "symmetry": "A1u", "relative_intensity": null, "raman_active": false, "kinetic_energy": "S 88%", "motion": "bends B₃S₆ groups"}, {"frequency_cm-1": 323, "symmetry": "A2u (∥ c)", "relative_intensity": 0, "raman_active": false, "kinetic_energy": "S 87%", "motion": "bends B₃S₆ groups"}, {"frequency_cm-1": 323, "symmetry": "A1u", "relative_intensity": null, "raman_active": false, "kinetic_energy": "S 88%", "motion": "bends B₃S₆ groups"}, {"frequency_cm-1": 324, "symmetry": "A2g", "relative_intensity": null, "raman_active": false, "kinetic_energy": "S 87%", "motion": "bends B₃S₆ groups"}, {"frequency_cm-1": 325, "symmetry": "A1g", "relative_intensity": null, "raman_active": true, "kinetic_energy": "S 87%", "motion": "bends B₃S₆ groups"}, {"frequency_cm-1": 389, "symmetry": "A2u (∥ c)", "relative_intensity": 1, "raman_active": false, "kinetic_energy": "B 78%, S 22%", "motion": "bends B₃S₆ groups"}, {"frequency_cm-1": 391, "symmetry": "A1u", "relative_intensity": null, "raman_active": false, "kinetic_energy": "B 77%, S 23%", "motion": "bends B₃S₆ groups"}, {"frequency_cm-1": 396, "symmetry": "A2g", "relative_intensity": null, "raman_active": false, "kinetic_energy": "B 76%, S 24%", "motion": "bends B₃S₆ groups"}, {"frequency_cm-1": 397, "symmetry": "A1g", "relative_intensity": null, "raman_active": true, "kinetic_energy": "B 76%, S 24%", "motion": "bends B₃S₆ groups"}, {"frequency_cm-1": 419, "symmetry": "Eg", "relative_intensity": null, "raman_active": true, "kinetic_energy": "B 93%", "motion": "bends B₃S₆ groups"}, {"frequency_cm-1": 421, "symmetry": "Eg", "relative_intensity": null, "raman_active": true, "kinetic_energy": "B 93%", "motion": "bends B₃S₆ groups"}, {"frequency_cm-1": 422, "symmetry": "Eu (⊥ c)", "relative_intensity": 0, "raman_active": false, "kinetic_energy": "B 92%", "motion": "bends B₃S₆ groups"}, {"frequency_cm-1": 424, "symmetry": "Eu (⊥ c)", "relative_intensity": 0, "raman_active": false, "kinetic_energy": "B 92%", "motion": "bends B₃S₆ groups"}, {"frequency_cm-1": 435, "symmetry": "A2u (∥ c)", "relative_intensity": 0, "raman_active": false, "kinetic_energy": "S 96%", "motion": "stretches B–S symmetrically"}, {"frequency_cm-1": 436, "symmetry": "A1u", "relative_intensity": null, "raman_active": false, "kinetic_energy": "S 96%", "motion": "stretches B–S symmetrically"}, {"frequency_cm-1": 437, "symmetry": "A2g", "relative_intensity": null, "raman_active": false, "kinetic_energy": "S 93%", "motion": "stretches B–S symmetrically"}, {"frequency_cm-1": 437, "symmetry": "A1g", "relative_intensity": null, "raman_active": true, "kinetic_energy": "S 93%", "motion": "stretches B–S symmetrically"}, {"frequency_cm-1": 480, "symmetry": "Eu (⊥ c)", "relative_intensity": 0, "raman_active": false, "kinetic_energy": "S 99%", "motion": "stretches B–S"}, {"frequency_cm-1": 481, "symmetry": "Eu (⊥ c)", "relative_intensity": 0, "raman_active": false, "kinetic_energy": "S 99%", "motion": "stretches B–S"}, {"frequency_cm-1": 481, "symmetry": "Eg", "relative_intensity": null, "raman_active": true, "kinetic_energy": "S 99%", "motion": "stretches B–S"}, {"frequency_cm-1": 481, "symmetry": "Eg", "relative_intensity": null, "raman_active": true, "kinetic_energy": "S 99%", "motion": "stretches B–S"}, {"frequency_cm-1": 816, "symmetry": "A2u (∥ c)", "relative_intensity": 0, "raman_active": false, "kinetic_energy": "B 78%, S 22%", "motion": "stretches B–S antisymmetrically"}, {"frequency_cm-1": 816, "symmetry": "A1u", "relative_intensity": null, "raman_active": false, "kinetic_energy": "B 78%, S 22%", "motion": "stretches B–S antisymmetrically"}, {"frequency_cm-1": 816, "symmetry": "A2g", "relative_intensity": null, "raman_active": false, "kinetic_energy": "B 78%, S 22%", "motion": "stretches B–S antisymmetrically"}, {"frequency_cm-1": 816, "symmetry": "A1g", "relative_intensity": null, "raman_active": true, "kinetic_energy": "B 78%, S 22%", "motion": "stretches B–S antisymmetrically"}, {"frequency_cm-1": 863, "symmetry": "Eu (⊥ c)", "relative_intensity": 100, "raman_active": false, "kinetic_energy": "B 83%, S 17%", "motion": "stretches B–S"}, {"frequency_cm-1": 866, "symmetry": "Eu (⊥ c)", "relative_intensity": 39, "raman_active": false, "kinetic_energy": "B 83%, S 17%", "motion": "stretches B–S"}, {"frequency_cm-1": 872, "symmetry": "Eg", "relative_intensity": null, "raman_active": true, "kinetic_energy": "B 82%, S 18%", "motion": "stretches B–S"}, {"frequency_cm-1": 876, "symmetry": "Eg", "relative_intensity": null, "raman_active": true, "kinetic_energy": "B 82%, S 17%", "motion": "stretches B–S"}, {"frequency_cm-1": 921, "symmetry": "A2u (∥ c)", "relative_intensity": 0, "raman_active": false, "kinetic_energy": "B 88%", "motion": "stretches B–S"}, {"frequency_cm-1": 926, "symmetry": "A2g", "relative_intensity": null, "raman_active": false, "kinetic_energy": "B 87%", "motion": "stretches B–S"}, {"frequency_cm-1": 928, "symmetry": "Eg", "relative_intensity": null, "raman_active": true, "kinetic_energy": "B 86%", "motion": "stretches B–S"}, {"frequency_cm-1": 928, "symmetry": "A1u", "relative_intensity": null, "raman_active": false, "kinetic_energy": "B 88%", "motion": "stretches B–S"}, {"frequency_cm-1": 932, "symmetry": "Eu (⊥ c)", "relative_intensity": 45, "raman_active": false, "kinetic_energy": "B 86%", "motion": "stretches B–S"}, {"frequency_cm-1": 932, "symmetry": "A1g", "relative_intensity": null, "raman_active": true, "kinetic_energy": "B 87%", "motion": "stretches B–S"}, {"frequency_cm-1": 934, "symmetry": "Eg", "relative_intensity": null, "raman_active": true, "kinetic_energy": "B 86%", "motion": "stretches B–S"}, {"frequency_cm-1": 939, "symmetry": "Eu (⊥ c)", "relative_intensity": 0, "raman_active": false, "kinetic_energy": "B 86%", "motion": "stretches B–S"}]}, "ground_state": {"method": "r²SCAN+rVV10", "program": "dft", "energy_above_hull_meV_per_atom": 32, "magnetic_order": "none"}, "notes_on_the_results": {"notes": ["The Born charges, as means over directions and each element's atoms, are 2.78 for Ba, 1.55 for B and −1.47 for S. A line's dipole needn't follow from the mean Born charges, since their principal values run from 2.14 to 3.17 for Ba, from 0.13 to 2.67 for B and from −2.79 to −0.25 for S.", "The lowest vibration at Γ, at 18 cm⁻¹, is too near zero to tell whether the crystal would distort.", "The remaining notes are on the crystal's structure and ground state.", "The crystal lies 32 meV per atom above another structure of this formula, a measured one (COD 1510637) in space group Cc."]}, "run_times": {"this_property": ["r²SCAN+rVV10 finite-difference Γ-point phonons with their ground state (42 atoms, 16 k-points): 4.7 min on 16 vCPUs (Intel Xeon).", "r²SCAN DFPT permittivity and Born charges with their ground state (42 atoms, 16 k-points, further k-points of its own for the field's response): 40 s on 16 vCPUs (Intel Xeon).", "Together these used 85 vCPU-minutes."]}}